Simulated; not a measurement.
{"formula": "Ga2AsP", "space_group": "I-42d", "property": "point defect", "of": {"defect": "Cr on Ga's site"}, "method": {"name": "HSE06 supercell at one k-point, with the atoms held where r²SCAN left them after a search in PBEsol, and corrected for its size", "program": "VASP 6.6.1, with our DFT code for the band gap and the permittivities, and pydefect 0.10.1 for the correction", "known_error": "Twelve levels of V to Ni in five semiconductors, none an oxide or halide, lay 0.2 eV too near the valence band on average and up to 0.75."}, "notes": ["Charges from +3 to −3 were calculated, in a supercell of 48 atoms whose images lie 10.4 Å apart. There, at one mean-value k-point, away from Γ, VASP relaxed 35 defect structures with PBEsol, and then, with r²SCAN, the best at each charge that the defect held. A relaxation stops, often at its first step in the second functional, once it is predicted to gain under 4 meV more in the first or 8 meV in the second, and that gain is counted. One that runs out of steps may have up to 50 meV left. The size correction (after Kumagai and Oba) uses a static permittivity of 12.3 to 12.4 by axis.", "Only the nearest neighbours are listed, so longer bonds may be left out.", "The remaining notes are on the crystal's structure and ground state.", "The gap in r²SCAN is typically 20 to 30% too narrow, by our tests."], "caution": "Some of these results are doubtful; see the notes after them.", "values": {"host_band_gap_eV": 2.05, "stable_charges": [1, 0, -1, -2], "transition_levels": [{"charges": "+1/0", "above_valence_band_eV": 0.2, "below_conduction_band_eV": 1.85}, {"charges": "0/-1", "above_valence_band_eV": 0.88, "below_conduction_band_eV": 1.18}, {"charges": "-1/-2", "above_valence_band_eV": 1.85, "below_conduction_band_eV": 0.2}]}, "structure": {"cell": {"a": 5.558, "c": 11.104}, "sites": [["Ga", "8d", 0.2621, 0.25, 0.125], ["As", "4a", 0, 0, 0], ["P", "4b", 0, 0, 0.5]], "relaxed_in": "r²SCAN", "starting_structure": "a calculated one from the Alexandria database"}, "ground_state": {"method": "r²SCAN", "program": "our DFT code", "energy_above_hull_meV_per_atom": 3, "magnetic_order": "none"}, "notes_on_the_results": {"notes": ["VASP then ran HSE06 on six of the defect's structures and on the perfect cell, with the atoms held. Those are the states that were stable in r²SCAN or might become so, with any other spin that lay lowest in PBEsol but that neither of the two could hold, and the hybrid hasn't tested any other charge. The valence-band top is the perfect cell's highest level, moved by r²SCAN's step from its k-point to the true top, and the gap of 2.1 eV is HSE06's by our DFT code.", "As the Fermi level rises through the gap, the defect's charge goes from +1 to 0, then −1, then −2. (+1/0) lies 0.20 eV above the valence-band top and 1.85 eV below the conduction-band bottom. (0/−1) lies 0.88 eV above the valence-band top and 1.18 eV below the conduction-band bottom. (−1/−2) lies 1.85 eV above the valence-band top and 0.20 eV below the conduction-band bottom.", "Counting from the valence-band top, the study from r²SCAN's energies, in the same gap, has (+1/0) at 0.40 eV; (0/−1) at 1.01 eV; (−1/−2) at 1.74 eV.", "At a charge of +1, with two unpaired electrons and 78% of the atoms' spin on one Cr, it has 2 P at 2.33 Å and 2 As at 2.42 Å, where Ga had 2 P at 2.37 Å and 2 As at 2.45 Å. At a charge of 0, with three unpaired electrons and 86% of the atoms' spin on one Cr, it has 2 P at 2.35 Å and 2 As at 2.45 Å, where Ga had 2 P at 2.37 Å and 2 As at 2.45 Å. At a charge of −1, with four unpaired electrons and 90% of the atoms' spin on one Cr, it has 2 P at 2.38 Å and 2 As at 2.48 Å, where Ga had 2 P at 2.37 Å and 2 As at 2.45 Å. At a charge of −2, with five unpaired electrons and 89% of the atoms' spin on one Cr, it has 2 P at 2.37 Å and 2 As at 2.49 Å, where Ga had 2 P at 2.37 Å and 2 As at 2.45 Å.", "In HSE06 some of the charge is in a band at a charge of +3 and −3, so those are left out.", "Where Cr has a partly filled d or f shell, its levels are less sure, since its structures and spins come from semilocal functionals, and a hybrid too can misplace such a shell. That near the conduction-band bottom, and at so high a charge, (−1/−2) may not lie in the gap at all, given the error of the correction for the cell's size.", "The remaining notes are on the crystal's structure and ground state.", "An estimate puts this formula's other structure higher. It rests on a stored DFT result in our DFT code's r²SCAN+rVV10, shifted by a fit to the scale of our DFT code's r²SCAN. Only the shift depends on a structure that a learned potential relaxed."]}, "run_times": {"this_property": ["Our DFT code, r²SCAN single point (8 atoms, 75 k-points): 8 s on 4 vCPUs (Intel Xeon).", "Our DFT code, HSE06 single point with band energies (8 atoms, 75 k-points, bands at 3 k-points): 26 s on 16 vCPUs (AMD EPYC).", "Our DFT code, r²SCAN single point with band energies (8 atoms, 147 k-points, bands at 4 k-points): 10 s on 4 vCPUs (Intel Xeon).", "Our DFT code, r²SCAN DFPT Γ-point phonons, permittivity and Born charges with their ground state (8 atoms, 5×5×5 k-mesh, 8×8×8 k-mesh for the density and further k-points of its own for the field's response): 42 s on 16 vCPUs (AMD EPYC).", "pydefect, finite-size charge corrections, 43 runs: 1 to 4 s each on 4 vCPUs, summing to 1.7 min.", "Its runs, timed or not, include those on the perfect crystal, and the semilocal search for the defect's structures."]}}